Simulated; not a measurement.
{"series": "the O 1s line of O that is bonded to two Al and one Zn at an interface, from that of the amorphous Al₂O₃ there, by the stack", "what_changes": "the stack, and the atom's own place and strain", "about": "These values are gathered from the members' own records, and the series may have further members that aren't given here. A pair of members is compared in the methods that have both. The methods disagree on it if two put it in opposite orders, each by more than any stated margin, and it's otherwise too close to tell if one is within that margin. Signs are counted likewise. A percentage is null where the mean size is within the margin. Agreement between methods doesn't show that they're right.", "quantities": [{"quantity": "its shift, in eV", "methods_and_checks": [{"for": ["O120 in a stack of amorphous Al₂O₃ on amorphous In₃GaZn₂O₈, 0.6 Å into the amorphous Al₂O₃ from interface 2"], "about": "XPS binding energies by ΔSCF in VASP 6.6.1, with plane waves to 420 eV and PAW potentials, in the screened hybrid HSE06, the meta-GGA r²SCAN and the GGA PBEsol, each self-consistent. A binding energy is the total energy with one core electron taken from one atom, less the ground state's, with the atoms held. The valence electrons relax about the hole. The hole is spherical and has no spin, and the other core electrons are frozen, so there are no multiplets, spin–orbit splittings, satellites or widths. The structures were relaxed beforehand in our DFT code's HSE06. The runs have the one k-point (¼, ¼, ¼). The electron leaves the cell, and the hole's periodic images are removed by this study's own solution of Komsa and Pasquarello's model, with the layers' calculated optical permittivities. That leaves a lone hole at its nearest interface, with the thick layer on each side going on for ever, and with any layer of under 8.5 Å between them as it is. No layer has free carriers. Each binding energy is calculated as a difference from the same line in a gas, and put on an absolute scale by the measured O 1s at 539.9 eV in H₂O (as given in Huang, J. Chem. Theory Comput., 20, 7990, 2024). A shift uses no measured value. The valence edge of amorphous In₃GaZn₂O₈ is its bulk's, at the layer's middle in the clean stack, in each functional's own bands, and a crystal's includes spin–orbit coupling. Its distance from this cell's last filled level is our DFT code's, with r²SCAN's for PBEsol. A measurement from the Fermi level is higher by that level's height over the edge. Against measurements, this study's HSE06 values (r²SCAN's at metals) were off on average by 0.32 eV (28.4%) in 55 shifts of atoms at interfaces or defects (with the right sign in 50 of the 51 of 0.3 eV or more), 0.33 eV (12.1%) in 16 shifts between layers (with the right sign in 16 of the 16 of 0.3 eV or more) and 0.42 eV (42% of a typical shift of 1 eV) in 38 lines counted from another element's or from a metal's Fermi level. Our marks are 25% with nine right signs in ten for each of the first two groups, and 0.5 eV for the third. By those, the first misses. Without GeO₂'s values, whose miss led us to change Ge's PAW file, the first group was 0.29 eV (26.6%) off, and the first misses. 49 more measured values have no calculated one. A measured peak's assignment to a bonding is itself often inferred, and some were measured on another shell, as Ga's and Ge's 3d. Of the shifts in the first two groups, O's 12 were 0.50 eV (32.1%) off. As a test of the frozen core, HSE06's shifts between gas molecules were set against all-electron ΔSCF in PySCF: O 1s was, on average over 15 shifts, 0.02 eV (1%) off. Each value is one atom's, in one small model, and atoms of one bonding differ by a few tenths of an eV in a glass. The core is frozen but for the hole."}, {"for": ["O252 in a stack of amorphous Al₂O₃ on amorphous InGaZnO₄, 0.3 Å into the amorphous Al₂O₃ from interface 2"], "about": "XPS binding energies by ΔSCF in VASP 6.6.1, with plane waves to 420 eV and PAW potentials, in the screened hybrid HSE06, the meta-GGA r²SCAN and the GGA PBEsol, each self-consistent. A binding energy is the total energy with one core electron taken from one atom, less the ground state's, with the atoms held. The valence electrons relax about the hole. The hole is spherical and has no spin, and the other core electrons are frozen, so there are no multiplets, spin–orbit splittings, satellites or widths. The structures were relaxed beforehand in our DFT code's HSE06. The runs have the one k-point (¼, ¼, ¼). The electron leaves the cell, and the hole's periodic images are removed by this study's own solution of Komsa and Pasquarello's model, with the layers' calculated optical permittivities. That leaves a lone hole at its nearest interface, with the thick layer on each side going on for ever, and with any layer of under 8.5 Å between them as it is. No layer has free carriers. Each binding energy is calculated as a difference from the same line in a gas, and put on an absolute scale by the measured O 1s at 539.9 eV in H₂O (as given in Huang, J. Chem. Theory Comput., 20, 7990, 2024). A shift uses no measured value. The valence edge of amorphous InGaZnO₄ is its bulk's, at the layer's middle in the clean stack, in each functional's own bands, and a crystal's includes spin–orbit coupling. Its distance from this cell's last filled level is our DFT code's, with r²SCAN's for PBEsol. A measurement from the Fermi level is higher by that level's height over the edge. Against measurements, this study's HSE06 values (r²SCAN's at metals) were off on average by 0.32 eV (28.4%) in 55 shifts of atoms at interfaces or defects (with the right sign in 50 of the 51 of 0.3 eV or more), 0.33 eV (12.1%) in 16 shifts between layers (with the right sign in 16 of the 16 of 0.3 eV or more) and 0.42 eV (42% of a typical shift of 1 eV) in 38 lines counted from another element's or from a metal's Fermi level. Our marks are 25% with nine right signs in ten for each of the first two groups, and 0.5 eV for the third. By those, the first misses. Without GeO₂'s values, whose miss led us to change Ge's PAW file, the first group was 0.29 eV (26.6%) off, and the first misses. 49 more measured values have no calculated one. A measured peak's assignment to a bonding is itself often inferred, and some were measured on another shell, as Ga's and Ge's 3d. Of the shifts in the first two groups, O's 12 were 0.50 eV (32.1%) off. As a test of the frozen core, HSE06's shifts between gas molecules were set against all-electron ΔSCF in PySCF: O 1s was, on average over 15 shifts, 0.02 eV (1%) off. Each value is one atom's, in one small model, and atoms of one bonding differ by a few tenths of an eV in a glass. The core is frozen but for the hole."}], "members": [{"member": "O120 in a stack of amorphous Al₂O₃ on amorphous In₃GaZn₂O₈, 0.6 Å into the amorphous Al₂O₃ from interface 2", "HSE06": -0.5, "r²SCAN": -0.51, "PBEsol": -0.51}, {"member": "O252 in a stack of amorphous Al₂O₃ on amorphous InGaZnO₄, 0.3 Å into the amorphous Al₂O₃ from interface 2", "HSE06": -0.29, "r²SCAN": -0.32, "PBEsol": -0.34}], "agreement": {"margin": 0.1, "all methods": {"on_each_member's_sign": {"agree": 2, "disagree": 0}, "on_each_pair's_order": {"agree": 1, "disagree": 0}}, "r²SCAN against HSE06": {"on_each_member's_sign": {"agree": 2, "disagree": 0}, "on_each_pair's_order": {"agree": 1, "disagree": 0}, "mean_difference": -0.02, "mean_absolute_difference_as_percent_of_the_mean_size": 5.1, "mean_absolute_difference_in_changes_between_members_as_percent_of_their_mean_size": 9.5}, "PBEsol against HSE06": {"on_each_member's_sign": {"agree": 2, "disagree": 0}, "on_each_pair's_order": {"agree": 1, "disagree": 0}, "mean_difference": -0.03, "mean_absolute_difference_as_percent_of_the_mean_size": 7.6, "mean_absolute_difference_in_changes_between_members_as_percent_of_their_mean_size": 19.0}}}]}